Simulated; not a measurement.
{"formula": "LiMg4Os2H13", "space_group": "P6_3/mmc", "property": "relaxed structure and formation energy", "method": {"name": "r²SCAN", "program": "dft", "known_error": "On compounds other than oxides and halides in our tests, it missed measured formation enthalpies by 0.06 eV per atom and volumes by 1.6% on average. Its competing phases and elements may have used any of our builds. Put on one zero, their energies agreed within 0.13 meV per atom in nine of ten, but about one magnetic run in fifty ended in another state."}, "notes": ["The values with spin–orbit coupling rest on a further run, with no atom moved. All the others leave it out.", "The hull is built from a list of measured and predicted phases of these elements, in the same method. Most of those were relaxed by a learned potential and then loosely by DFT, which in a few left the potential's cell as it was.", "In our tests the cohesive energies of 22 transition metals missed by 0.4 eV per atom on average, and a compound carries its elements' errors in proportion.", "The formation energy leaves out zero-point energy, which matters with so much hydrogen.", "A label such as Mg1 counts that element's sites, in the structure's order.", "The formation energy is relative to bcc Li, hcp Mg, hcp Os and H₂ molecules.", "Our list of phases has no other structure of this formula, so none was compared.", "The gap in r²SCAN is typically 20 to 30% too narrow, by our tests.", "With spin–orbit coupling a gap in r²SCAN is usually too narrow, so it needn't be nearer the real one than the gap without."], "caution": "Some of these results are doubtful; see the notes after them.", "values": {"formation_energy_eV_per_atom": -0.41, "energy_above_hull_meV_per_atom": 0, "cohesive_energy_eV_per_atom": 3.16, "band_gap_eV": 3.74, "gap_is_direct": true, "least_direct_gap_eV": 3.74, "density_g_per_cm3": 4.71, "volume_Å3_per_atom": 8.77, "magnetic_order": "none", "formation_energy_with_spin_orbit_eV_per_atom": -0.405, "band_gap_with_spin_orbit_eV": 3.61, "least_direct_gap_with_spin_orbit_eV": 3.61, "dimensions_of_bonding": 3, "is_polar": false, "nearest_neighbours_Å": {"Os–H": 1.68, "Mg–H": 1.85, "Li–H": 2.13}, "neighbours": {"Li": "6 H at 2.13 Å [distorted LiH₆ trigonal prism]", "Mg1": "10 H (1 at 1.85, 3 at 2.24 and 6 at 2.36 Å)", "Mg2": "12 H (9 at 2.35 and 3 at 2.40 Å) [MgH₁₂ cuboctahedron]", "Os": "6 H (3 at 1.68 and 3 at 1.69 Å) [OsH₆ octahedron]", "H1": "2 Mg at 1.85 Å (180° apart)", "H2": "1 Os at 1.68 Å and 4 Mg (1 at 2.24 and 3 at 2.35 Å)", "H3": "1 Os at 1.69 Å, 1 Li at 2.13 Å and 3 Mg (2 at 2.36 and 1 at 2.40 Å)"}, "shortest_distances_of_other_pairs_Å": {"Li–Os": 2.67, "Mg–Os": 2.83, "Mg–Mg": 3.24, "Li–Mg": 3.28}, "lowest_mixture_of_other_formulas": [{"formula": "LiMg2OsH7", "space_group": "P6_3/mmc", "share_of_atoms": 0.55, "formation_energy_eV_per_atom": -0.415, "structure_is_from": "the Materials Project"}, {"formula": "Mg2OsH6", "space_group": "Fm-3m", "share_of_atoms": 0.45, "formation_energy_eV_per_atom": -0.402, "structure_is_from": "the Materials Project"}], "energy_above_that_mixture_meV_per_atom": 0}, "structure": {"cell": {"a": 4.696, "c": 18.359}, "sites": [["Li", "2c", "1/3", "2/3", 0.25], ["Mg", "4e", 0, 0, 0.1493], ["Mg", "4f", "1/3", "2/3", 0.5525], ["Os", "4f", "1/3", "2/3", 0.1046], ["H", "2b", 0, 0, 0.25], ["H", "12k", 0.1648, 0.3296, 0.0514], ["H", "12k", 0.4992, 0.9984, 0.1604]], "relaxed_in": "r²SCAN", "before_relaxation": {"source": "a calculated one from the Materials Project", "space_group": "P6_3/mmc", "cell": {"a": 4.727, "c": 18.485}, "sites": [["Li", "2c", "1/3", "2/3", 0.25], ["Mg", "4e", 0, 0, 0.1487], ["Mg", "4f", "1/3", "2/3", 0.552], ["Os", "4f", "1/3", "2/3", 0.1043], ["H", "2b", 0, 0, 0.25], ["H", "12k", 0.1637, 0.3274, 0.0512], ["H", "12k", 0.4978, 0.9956, 0.1605]]}}, "notes_on_the_results": {"notes": ["A learned potential took the relaxation's first steps, and DFT finished it. Its relaxation looked for no distortion of lower symmetry, except any that an order of spins or orbitals brings. A separate calculation of its harmonic phonons, in the same method, gave an imaginary mode. That may mean that the crystal would distort at 0 K. These values are for the structure as given.", "Through its 6 H, Li shares faces with 2 Os, edges with 6 Mg, and corners with 6 Mg. Through its 10 H, Mg1 shares faces with 3 Mg and 3 Os, edges with 3 Li, and corners with 10 Mg. Through its 12 H, Mg2 shares faces with 6 Mg and 4 Os, and corners with 3 Li and 9 Mg. Through its 6 H, Os shares faces with 1 Li and 7 Mg.", "The relaxed crystal is itself among the listed phases, one from the Materials Project, and the Materials Project or the COD lists a sample in its space group.", "No moments survive from a start with parallel spins.", "The band gap is direct, at M."]}, "run_times": {"relaxation_and_ground_state": ["The learned potential PET-MAD, first guess at the structure, which DFT may not use (40 atoms): 12 s on 4 vCPUs (Intel Xeon).", "r²SCAN single point, 2 runs (40 atoms, 50 k-points): 13 s and 20 s (spin-polarised) on 4 vCPUs (AMD EPYC).", "r²SCAN single point (40 atoms, 128 k-points): 7 s on 16 vCPUs (AMD EPYC).", "r²SCAN relaxation (40 atoms, 50 k-points, 6 steps): 10 s on 16 vCPUs (AMD EPYC).", "r²SCAN single point with band energies, 2 runs (40 atoms, 50 k-points): 6 s (bands at 17 k-points) and 11 s (bands at 44 k-points) on 16 vCPUs (AMD EPYC).", "r²SCAN+SOC single point with band energies, 2 runs (40 atoms, 50 k-points): 13 s (with a search for the band edges over many further k-points) and 18 s (bands at 9 k-points) on 16 vCPUs (AMD EPYC).", "Together these used 20 vCPU-minutes."]}}